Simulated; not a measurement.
{"formula": "Sc2CoNi", "space_group": "P4/mmm", "property": "Bader charges", "method": {"name": "r²SCAN, with Bader's analysis of the density", "program": "our DFT code", "known_error": "In our tests on over 100 crystals, our DFT code's and VASP's mean charges of an element differed by 0.01 e in the median, and by about 0.3 e at most, in perchlorates, where our DFT code's match a calculation with all the electrons."}, "notes": ["A Bader charge is not an oxidation state: in a salt it's usually smaller, and in an alloy it also counts how the atoms share the space.", "Our own script averages the atoms' charges, and gives any maximum of the density on a bond between two like atoms of a non-metal or metalloid to those atoms.", "Electrons between the atoms, as in an electride, count as an atom's unless the density has a maximum there.", "The remaining notes are on the crystal's structure and ground state.", "r²SCAN puts the magnetic metals Cr, Fe and Co too low in energy beside many of their compounds, so one that has been made can seem unstable, most of all where that element is among its competing phases.", "r²SCAN can give a metal moments that are too large, or that the real one lacks, and can choose the wrong order."], "caution": "The crystal's structure or ground state is in some doubt; see the notes after the results.", "values": {"mean_charges_e": {"Sc": 1.46, "Co": -1.39, "Ni": -1.53}, "mean_basin_volumes_Å3": {"Sc": 10.8, "Co": 20.4, "Ni": 20.7}}, "structure": {"cell": {"a": 4.439, "c": 3.179}, "sites": [["Sc", "2e", 0, 0.5, 0.5], ["Co", "1a", 0, 0, 0], ["Ni", "1c", 0.5, 0.5, 0]], "relaxed_in": "r²SCAN", "starting_structure": "a calculated one from the Alexandria database"}, "ground_state": {"method": "r²SCAN", "program": "our DFT code", "energy_above_hull_meV_per_atom": 6, "magnetic_order": "ferromagnetic"}, "notes_on_the_results": {"notes": ["The remaining notes are on the crystal's structure and ground state.", "The crystal lies 6 meV per atom above another structure of this formula, one from Alexandria in space group P4/mmm too but with its atoms arranged differently."]}, "run_times": {"this_property": ["Our DFT code, r²SCAN single point with Bader charges (4 atoms, 3,328 k-points, spin-polarised): 3.0 min on 4 vCPUs (Intel Xeon)."]}}